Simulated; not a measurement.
{"formula": "Pb3O4", "space_group": "P4_2/mbc", "property": "an insulator's quasiparticle gap, with spin–orbit coupling", "method": {"name": "G₀W₀ with spin–orbit coupling, starting from the crystal as relaxed in r²SCAN", "program": "dft", "run_in": "G₀W₀ with spin–orbit coupling", "as_run": ["G₀W₀ from r²SCAN, by the DFT code, on the structure that r²SCAN relaxed in the DFT code, with the screening's full dependence on frequency and without phonons. Each band edge is then moved as spin–orbit coupling moves it in r²SCAN."], "by_quantity": ["band gap, least direct gap: G₀W₀ from r²SCAN, plus r²SCAN's shift by spin–orbit coupling"], "in_general": "One step of many-body perturbation theory corrects the band edges, usually r²SCAN's. With elements beyond Ni, each then moves as spin–orbit coupling moves it in r²SCAN. Excitons and phonons are left out. On 23 heavy-atom crystals it missed measured gaps by 0.2 eV on average and 0.9 at worst, mostly too wide. Beyond those, CsF's was 0.8 too narrow. Copper's filled d levels make gaps about 1 eV too narrow, probably partly because our basis is incomplete. The DFT code calculates the quasiparticle levels, and r²SCAN's with and without the coupling. Our own scripts extrapolate the first in plane waves and k-points, interpolate them onto the crystal's denser bands, and add the coupling's effect.", "caveats": ["No parameter was fitted to measurement, but r²SCAN is G₀W₀'s usual start here because it came nearest to measured gaps in tests, which may have included this crystal."]}, "notes": ["G₀W₀ from r²SCAN, by the DFT code, on the structure that r²SCAN relaxed in the DFT code, with the screening's full dependence on frequency and without phonons. Each band edge is then moved as spin–orbit coupling moves it in r²SCAN."], "values": {"band_gap_by_G₀W₀_plus_r²SCAN's_shift_by_spin–orbit_coupling_in_eV": 2.47, "least_direct_gap_by_G₀W₀_plus_r²SCAN's_shift_by_spin–orbit_coupling_in_eV": 2.53, "excess_of_the_least_direct_gap_over_the_band_gap_by_G₀W₀_plus_r²SCAN's_shift_by_spin–orbit_coupling_in_eV": 0.06}, "structure": {"cell": {"a": 8.902, "c": 6.631}, "sites": [["Pb", "4d", 0, 0.5, 0.25], ["Pb", "8h", 0.1453, 0.1641, 0], ["O", "8g", 0.3289, 0.8289, 0.25], ["O", "8h", 0.0945, 0.6342, 0]], "relaxed_in": "r²SCAN", "starting_structure": "a measured one from the Crystallography Open Database"}, "notes_on_the_results": {"notes": ["Band gap in G₀W₀, with spin–orbit coupling: 2.47 eV, indirect, from M to Γ. The least direct gap is 2.53 eV, at Γ. Without the coupling the band gap is 2.51 eV. The steps and the error that follow are of that gap.", "In r²SCAN, G₀W₀'s two edge states lie 1.52 eV apart. With bare exact exchange in place of r²SCAN's exchange and correlation they would lie 7.6 eV apart, so screening takes back 5.1 eV. The quasiparticles' weights Z are 0.76 at the top and 0.79 at the bottom.", "Convergence: 16 k-points, with the screening and the empty bands cut off at 100 eV, give an unconverged 2.34 eV. Extrapolating the mesh, from 8 and 16 points, changes that by 0.00 eV. Extrapolating the basis, by runs with harder PAW files and cutoffs of up to 260 eV on a coarser mesh, and by a remainder that is fitted to higher cutoffs in small cells, changes it by +0.17 eV. The numerical error is about ±0.06 eV, mostly from the basis."], "on_the_method": {"caveats": ["The numerical error is about ±0.06 eV, mostly from the basis."], "uncertainty_of_the_calculation": {"band gap": "0.06 eV"}}}, "run_times": {"this_calculation": ["G₀W₀@r²SCAN quasiparticle energies with their ground state, 3 runs (28 atoms): from 24 s (8 k-points, 1,325 bands, 100 eV screening cutoff) to 94 s (2 k-points, 2,709 bands, 165 eV screening cutoff) on 16 vCPUs, summing to 2.6 min.", "G₀W₀@r²SCAN quasiparticle energies with their ground state, 2 runs (28 atoms, 2 k-points): 30 s (1,325 bands, 100 eV screening cutoff) and 75 s (1,464 bands, 105 eV screening cutoff) on 4 vCPUs (AMD EPYC).", "G₀W₀@r²SCAN quasiparticle energies with their ground state (28 atoms, 2 k-points, 5,182 bands, 260 eV screening cutoff): 4.1 min on 60 vCPUs (Intel Xeon).", "r²SCAN single point with band energies (28 atoms, 16 k-points, bands at 2 k-points): 15 s on 4 vCPUs (Intel Xeon 6975P-C).", "r²SCAN+SOC single point with band energies (28 atoms, 16 k-points, with a search for the band edges over many further k-points): 21 s on 16 vCPUs (AMD EPYC).", "Together these used 5.0 vCPU-hours."]}}